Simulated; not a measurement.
{"formula": "SrSe", "space_group": "Fm-3m", "property": "point defect", "of": {"defect": "Ba on Sr's site"}, "method": {"name": "r²SCAN+rVV10 supercell at one k-point, searched from several starting structures in PBEsol, corrected for its size, and set against HSE06's band edges", "program": "VASP 6.6.1, with our DFT code for the band edges and the permittivity, and pydefect 0.10.1 for the correction"}, "notes": ["Charges from +2 to −2 were calculated, in a supercell of 54 atoms whose images lie 13.2 Å apart. There, at one mean-value k-point, away from Γ, VASP relaxed 16 defect structures with PBEsol, and then, with r²SCAN+rVV10, the best at each charge that the defect held. A relaxation stops, often at its first step in the second functional, once it is predicted to gain under 4 meV more in the first or 8 meV in the second, and that gain is counted. One that runs out of steps may have up to 50 meV left. The size correction (after Kumagai and Oba) uses a static permittivity of 10.2.", "An electron that might trap itself beside it wasn't sought. Only the nearest neighbours are listed, so longer bonds may be left out. HSE06 often makes so wide a gap too narrow, by a few tenths of an eV or, in the widest, by over 2 eV, so levels may lie further from one edge or both than is given, and one just inside the true gap may be missed. The edges' error also passes into the formation energies of charged states, and of those with a shallow or localised carrier.", "The remaining notes are on the crystal's structure and ground state.", "The gap in r²SCAN+rVV10 is typically 20 to 30% too narrow, by our tests."], "caution": "Some of these results are doubtful; see the notes after them.", "values": {"host_band_gap_eV": 3.06, "stable_charges": [0], "transition_levels": [], "formation_energy_with_fermi_level_at_valence_band_top_eV": {"0": 0.28}, "formation_energy_with_fermi_level_in_mid_gap_eV": 0.28, "growth_for_these_energies": {"favours_the_defect": "most", "chemical_potentials_from_elements_at_0_K_eV": {"Ba": -4.65, "Sr": -4.64}, "in_equilibrium_with": ["solid BaSe from the Materials Project"]}}, "structure": {"cell": {"a": 6.243}, "sites": [["Sr", "4a", 0, 0, 0], ["Se", "4b", 0.5, 0.5, 0.5]], "relaxed_in": "r²SCAN+rVV10", "starting_structure": "a measured one from the Crystallography Open Database"}, "ground_state": {"method": "r²SCAN+rVV10", "program": "our DFT code", "energy_above_hull_meV_per_atom": 0, "magnetic_order": "none"}, "notes_on_the_results": {"notes": ["Aligned by the mean electrostatic potential, HSE06's valence-band top lies 0.32 eV below r²SCAN+rVV10's, and its conduction-band bottom 0.18 eV above r²SCAN+rVV10's, whose gap is 2.57 eV with the supercell's settings. Unless it is said below, a deep level stays put while those edges move, so its depth changes by that edge's shift.", "The defect is neutral at every Fermi level, with no level in the gap.", "At a charge of 0, it has 6 Se at 3.20 Å, where Sr had 6 Se at 3.12 Å.", "With the Fermi level at the valence-band top, the formation energy is 2.12 eV at a charge of +2. By these runs that charge is never stable, and in a larger cell the defect may not keep it."], "on_the_method": {"known_error": "This sort of defect wasn't checked systematically, but donors' levels deeper than 0.1 eV were 0.4 eV from measured ones on average, and anion vacancies' 0.6 eV; formation energies were 0.5 eV off for Schottky and Frenkel pairs, nearly all in halides, and a like calculation of neutral oxygen vacancies was 0.8 eV off."}}, "run_times": {"this_property": ["Our DFT code, r²SCAN single point, 2 runs (2 atoms): 4 s (5×5×5 k-mesh) and 5 s (9×9×9 k-mesh) on 4 vCPUs (AMD EPYC).", "Our DFT code, r²SCAN single point with band energies, 2 runs (2 atoms, 5×5×5 k-mesh): 3 s (bands at 6 k-points) and 5 s (bands at 46 k-points) on 4 vCPUs (AMD EPYC).", "Our DFT code, HSE06 single point with band energies (2 atoms, 5×5×5 k-mesh, bands at 1 k-point): 9 s on 16 vCPUs (Intel Xeon).", "Our DFT code, r²SCAN single point with band energies (2 atoms, 7×7×7 k-mesh, bands at 4 k-points): 6 s on 4 vCPUs (Intel Xeon).", "Our DFT code, r²SCAN DFPT Γ-point phonons, permittivity and Born charges with their ground state (2 atoms, 5×5×5 k-mesh, further k-points of its own for the field's response): 25 s on 4 vCPUs (Intel Xeon).", "pydefect, finite-size charge corrections, 14 runs: 2 to 4 s each on 4 vCPUs (AMD EPYC), summing to 30 s.", "Its runs, timed or not, include those on the perfect crystal, and any on an element, but not those behind its hull of competing phases."]}}